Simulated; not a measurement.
{"formula": "Cu2CdSiSe3S", "space_group": "Cm", "property": "point defect", "of": {"defect": "Mg on Cu's site"}, "method": {"name": "HSE06 supercell at one k-point, with the atoms held where r²SCAN left them after a search in PBEsol, and corrected for its size", "program": "VASP 6.6.1, with our DFT code for the band gap and the permittivities, and pydefect 0.10.1 for the correction"}, "notes": ["Charges from +1 to −1 were calculated, in a supercell of 48 atoms whose images lie 10.4 Å apart. There, at one mean-value k-point, away from Γ, VASP relaxed ten defect structures with PBEsol, and then, with r²SCAN, the best at each charge that the defect held. A relaxation stops, often at its first step in the second functional, once it is predicted to gain under 4 meV more in the first or 8 meV in the second, and that gain is counted. One that runs out of steps may have up to 50 meV left. The size correction (after Kumagai and Oba) uses a static permittivity of 10.1 to 11.2 by axis.", "Only the nearest neighbours are listed, so longer bonds may be left out.", "A shallow level's depth isn't the hybrid's own, since the model takes its mass and permittivity from the study in r²SCAN.", "The remaining notes are on the crystal's structure and ground state.", "r²SCAN puts Cu's and Ag's filled d levels too high, so such a compound's gap is typically 0.6 to 1.1 eV too narrow, and can close."], "caution": "Some of these results are doubtful; see the notes after them.", "values": {"host_band_gap_eV": 1.67, "stable_charges": [1, 0], "further_charges_may_be_stable": true, "transition_levels": [{"charges": "+1/0", "above_valence_band_eV": 1.66, "below_conduction_band_eV": 0.02, "kind": "shallow donor"}]}, "structure": {"cell": {"a": 7.996, "b": 8.022, "c": 6.658, "beta": 126.3}, "sites": [["Cu", "4b", 0, 0.2357, 0], ["Cd", "2a", 0.4883, 0, 0.4791], ["Si", "2a", 0.9994, 0, 0.4806], ["Se", "2a", 0.6423, 0, 0.2172], ["Se", "4b", 0.1274, 0.2235, 0.7484], ["S", "2a", 0.0897, 0, 0.2321]], "relaxed_in": "r²SCAN", "starting_structure": "a calculated one from the Open Quantum Materials Database"}, "ground_state": {"method": "r²SCAN", "program": "our DFT code", "energy_above_hull_meV_per_atom": 7, "magnetic_order": "none"}, "notes_on_the_results": {"notes": ["VASP then ran HSE06 on two of the defect's structures and on the perfect cell, with the atoms held. Those are the states that were stable in r²SCAN or might become so, and the hybrid hasn't tested any other charge. The valence-band top is the perfect cell's highest level, moved by r²SCAN's step from its k-point to the true top, and the gap of 1.7 eV is HSE06's by our DFT code.", "As the Fermi level rises through the gap, the defect's charge goes from +1 to 0. (+1/0) is shallow: no deeper state of its electron was found, and a hydrogen-like model with a calculated band mass of 0.16 free-electron masses binds it by roughly 0.018 eV. No negative state was found to be stable in the gap.", "Counting from the valence-band top, the study from r²SCAN's energies, in the same gap, has (+1/0) shallow, about 0.018 eV from the conduction-band bottom by a hydrogen-like model.", "At a charge of +1, it has 1 S at 2.43 Å and 3 Se at 2.53 Å, where Cu had 1 S at 2.27 Å and 3 Se at 2.43 Å.", "In HSE06 some of the charge is in a band at a charge of 0, so that state is left out.", "At a charge of −1 the extra electrons spread widely from each of the search's usual starting structures that settled in PBEsol, whose conduction band lies too low. So four distorted starting structures were relaxed again at a k-point where that band lies 0.35 eV higher. None gave a settled structure with those electrons localised in the gap. A DX centre isn't ruled out.", "These further numbers aren't settled. A state at a charge of 0 isn't counted, since some of the charge is in a band. If it is counted, then by HSE06's own states, at +1 and 0, (+1/0) lies 0.63 eV inside the conduction band. The energy of so spread an electron depends on the cell. At its one k-point, the perfect crystal's lowest empty level lies 0.95 eV above the conduction-band bottom, and the electron gains up to 0.13 eV by exchange with itself."], "on_the_method": {"known_error": "Twenty donors' levels were 0.13 eV from measured ones on average, but the eight deeper than 0.1 eV were 0.3 off and the worst 1.2."}}, "run_times": {"this_property": ["Our DFT code, r²SCAN single point (8 atoms, 60 k-points): 9 s on 4 vCPUs (AMD EPYC).", "Our DFT code, HSE06 single point with band energies (8 atoms, 100 k-points, bands at 2 k-points): 2.0 min on 16 vCPUs (Intel Xeon).", "Our DFT code, r²SCAN single point with band energies (8 atoms, 5×5×5 k-mesh, bands at 4 k-points): 28 s on 4 vCPUs (Intel Xeon).", "Our DFT code, r²SCAN DFPT Γ-point phonons, permittivity and Born charges with their ground state (8 atoms, 128 k-points, 432-point k-mesh for the density and further k-points of its own for the field's response): 2.2 min on 16 vCPUs (AMD EPYC).", "pydefect, finite-size charge corrections, 10 runs: 2 to 4 s each on 4 vCPUs (Intel Xeon), summing to 27 s.", "Its runs, timed or not, include those on the perfect crystal, and the semilocal search for the defect's structures."]}}